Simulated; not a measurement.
{"material": "amorphous SiO₂/largely crystalline HfO₂ with an oxide layer of 75% Zr and 25% Lu", "family": "dipole layers between amorphous silica and largely crystalline hafnia", "design": {"dopant": "Zr", "codopant": "Lu", "share": 25}, "added_cations_1e14_per_cm2": {"Lu": 1.81, "Zr": 5.44}, "method": "Learned potentials made this structure. NEP89 quenched the two films, and PET-MAD relaxed them, and then, with every mass set to 25 u, melted the middle of the stack at 5000 K, held it at 3200 K for 4.5 ps, cooled it to 1400 K in 9 ps and then to 100 K, and relaxed it. r²SCAN at 500 eV (PAW, Γ point, dipole correction) then relaxed it for up to 12 steps, towards 0.12 eV/Å. Atoms tagged 0 stayed where the potentials put them, and those tagged 2 moved as one body. The undoped stacks' and crystalline oxides' values were calculated beforehand in the DFT code, with the same PAW files. A threshold shift is the vacuum step of a blank, which is the same stack with a layer of HfO₂, less this stack's.", "check_against_measurements": "This method missed its check: for six elements, differences between mean shifts were 0.32 V off, where 0.25 was allowed and predicting no change gives 0.44. That supports a large change's direction, and not its size. The other quantities are unchecked. No measured shift was compared for Lu. No measured shift was compared for Zr.", "limits": "There is no silicon channel, gate metal or fixed charge, and the layer was put at the interface by hand. The potentials have no explicit long-range electrostatics. PET-MAD's energies favour large dipoles more than r²SCAN's do, so it probably exaggerates differences between layers. The slab's free faces can set its gap. The melt's height is fixed by an assumed volume for each oxide, which the added thickness mostly repeats.", "note": "This is one small glass. Its step scatters from glass to glass by 0.6 to 1.2 V, depending on the layer, so only the mean of many is a prediction. A state's shares are as the DFT code divides it among the atoms, and another division would give other shares.", "zero_of_the_shifts": "The blank only adds HfO₂ to HfO₂, which should shift nothing, yet its vacuum step lies 0.26 ± 0.05 V from that of the stack with no layer, for an unknown cause. So the zero of these shifts is unsure by about that much, and those from the blank were mostly more negative than the measured ones. This layer's mean shift is negative from the blank and positive from the stack with no layer, so the calculation doesn't show which way it moves a threshold.", "threshold_shift_of_all_cells_V": {"mean": -0.093, "standard_error": 0.061, "cells": 127, "mean_from_the_stack_with_no_layer": 0.165}, "r2SCAN": {"vacuum_step_hafnia_less_silica_eV": -1.823, "slab_gap_eV": 4.198, "highest_filled_state_shares": {"Si": 0.03, "O": 0.95, "Hf": 0.01, "Lu": 0.0, "Zr": 0.01}, "lowest_empty_state_shares": {"Si": 0.0, "O": 0.41, "Hf": 0.57, "Lu": 0.0, "Zr": 0.02}, "threshold_shift_V": -0.152, "largest_force_left_eV_per_angstrom": 0.042, "dopants": {"Lu": {"effective_coordination_number": 5.7, "oxygen_bond_angstrom": 2.192, "share_of_its_oxygens_on_Si": 0.45, "share_of_its_oxygens_on_Hf": 0.64}, "Zr": {"effective_coordination_number": 4.82, "oxygen_bond_angstrom": 2.034, "share_of_its_oxygens_on_Si": 0.41, "share_of_its_oxygens_on_Hf": 0.59}}, "Si_O_Si_bridges": 41, "oxygens_on_one_Si": 14, "O_O_bonds": 0}, "structure_from_the_learned_potentials": {"cell_angstrom": [10.5, 10.5, 29.0], "elements": "Si Si O O O Si O Si Si O O Si O O Si O O O O O O Si O O Si Si Si Si O O O Si O O O O Si O Si O O O O O Si O O O Si O O Si O Si O O Si O O O Si O Si O O O O O Si O Si O O O O Hf O Hf O Hf O O Hf O Hf Hf O O Hf O O O Hf O Hf O Hf O O O Hf O Hf O Hf Hf O Hf O O O O O O O O O O O O Hf O O O O Hf Hf O O Hf O O O Hf Hf Hf O Hf O O Hf O O O O O O O O O Lu O O Lu O Zr O O O Zr Zr O Zr O Zr Zr O", "tags": "01101100010001111011011010111101100111011111110010010011101000001100010021211111222212222112121221111122111221211121212122121212122221222111221111111111111111111111111", "positions_angstrom": [[5.265, 9.789, 6.118], [7.484, 5.843, 9.139], [3.997, 4.091, 18.355], [4.364, 3.748, 6.523], [8.551, 5.319, 10.219], [2.494, 5.838, 14.032], [2.082, 4.79, 7.173], [4.171, 7.804, 8.131], [0.012, 1.104, 6.845], [0.329, 7.293, 18.248], [4.382, 6.175, 7.85], [0.307, 8.926, 5.853], [2.952, 1.602, 7.328], [1.086, 2.093, 12.962], [6.132, 7.324, 11.399], [6.424, 1.913, 13.131], [7.51, 5.303, 14.656], [5.263, 8.869, 7.495], [0.02, 3.755, 11.178], [6.01, 8.765, 12.154], [6.665, 4.502, 8.643], [2.735, 9.369, 10.306], [1.817, 2.926, 9.068], [0.81, 10.486, 5.956], [1.869, 2.138, 14.404], [8.231, 9.89, 6.09], [10.468, 7.9, 10.748], [7.058, 5.196, 13.135], [2.935, 5.047, 12.614], [0.605, 4.43, 18.4], [0.596, 0.721, 8.343], [7.455, 2.448, 12.036], [8.98, 1.827, 12.15], [3.448, 6.298, 5.482], [4.139, 8.991, 5.192], [7.692, 4.042, 12.253], [5.896, 8.916, 13.812], [6.888, 2.426, 10.499], [2.056, 1.378, 8.661], [1.26, 8.736, 10.25], [9.299, 8.235, 9.673], [7.242, 6.57, 12.32], [6.57, 7.039, 9.848], [7.262, 9.692, 14.342], [10.118, 4.951, 10.188], [4.525, 9.68, 14.276], [1.498, 8.148, 5.062], [10.365, 4.466, 8.65], [10.213, 2.876, 12.503], [6.758, 9.815, 5.431], [2.825, 8.132, 7.273], [5.913, 3.364, 9.603], [8.307, 6.558, 7.942], [2.994, 7.885, 5.665], [3.824, 8.341, 9.628], [2.814, 0.346, 9.626], [4.38, 5.053, 11.901], [8.932, 0.849, 6.482], [2.542, 0.664, 14.838], [9.318, 9.075, 5.164], [3.603, 5.219, 6.743], [0.397, 2.699, 6.734], [4.455, 2.186, 7.129], [5.073, 0.924, 6.292], [4.797, 4.077, 10.644], [0.388, 6.32, 10.618], [5.297, 2.321, 8.528], [10.45, 8.149, 7.272], [1.056, 3.74, 7.843], [3.027, 9.662, 11.856], [9.045, 8.014, 8.101], [8.076, 9.159, 7.523], [2.183, 5.63, 23.878], [9.199, 9.753, 20.296], [9.179, 5.63, 23.875], [9.171, 8.361, 18.764], [4.781, 6.772, 17.728], [4.106, 5.676, 19.725], [7.666, 1.8, 17.845], [7.417, 0.72, 19.81], [9.172, 2.82, 23.934], [2.178, 0.379, 23.884], [0.43, 1.671, 23.512], [0.434, 0.418, 21.929], [9.259, 3.313, 18.399], [9.186, 9.508, 22.415], [9.184, 0.381, 23.886], [0.429, 3.144, 22.126], [3.931, 6.919, 23.51], [5.681, 7.016, 20.092], [0.557, 9.766, 14.346], [5.68, 8.069, 23.938], [7.408, 5.78, 19.838], [5.676, 0.379, 23.871], [1.968, 8.576, 18.461], [7.439, 0.412, 21.928], [2.182, 4.257, 22.407], [9.227, 4.522, 20.163], [2.156, 1.78, 20.157], [0.763, 2.145, 15.593], [5.826, 3.08, 17.902], [5.602, 1.705, 19.512], [9.176, 4.255, 22.409], [7.417, 5.666, 21.928], [0.525, 5.858, 19.792], [3.877, 0.538, 19.772], [7.581, 9.786, 18.345], [5.674, 4.259, 22.411], [2.183, 2.821, 23.935], [5.738, 9.783, 20.248], [2.181, 8.072, 23.936], [1.136, 5.377, 14.708], [2.037, 9.741, 20.17], [2.259, 4.509, 20.286], [7.435, 8.39, 22.126], [9.115, 1.812, 20.015], [5.676, 5.627, 23.889], [0.418, 1.888, 18.154], [3.919, 0.41, 21.923], [9.258, 4.11, 16.623], [5.682, 9.501, 22.407], [5.674, 2.82, 23.935], [2.433, 6.934, 19.567], [3.932, 8.386, 22.118], [5.646, 1.519, 16.221], [3.926, 1.67, 23.504], [0.624, 0.248, 16.218], [3.928, 3.134, 22.11], [5.71, 4.506, 20.326], [7.43, 6.919, 23.512], [0.434, 8.39, 22.116], [0.435, 5.667, 21.923], [7.424, 3.14, 22.116], [0.335, 0.684, 19.841], [0.434, 6.923, 23.506], [2.183, 9.507, 22.409], [3.935, 5.663, 21.926], [5.814, 8.41, 18.601], [9.397, 7.285, 15.046], [3.69, 5.759, 15.135], [7.426, 1.673, 23.506], [9.186, 8.069, 23.938], [7.533, 7.222, 18.25], [7.33, 4.303, 18.421], [2.39, 7.422, 13.661], [3.372, 1.457, 17.932], [3.141, 3.078, 14.473], [2.139, 9.309, 16.554], [0.247, 9.835, 18.231], [5.853, 7.474, 14.527], [4.011, 10.477, 16.417], [5.438, 4.719, 13.166], [4.698, 6.583, 11.53], [5.181, 2.872, 14.522], [5.687, 4.123, 16.181], [2.522, 9.339, 13.679], [9.917, 8.328, 12.208], [9.188, 10.266, 15.965], [9.206, 6.998, 20.184], [5.4, 6.114, 15.901], [7.26, 0.183, 16.416], [9.749, 3.815, 13.703], [2.18, 3.111, 18.65], [5.822, 9.324, 16.689], [9.274, 8.864, 14.046], [9.66, 5.187, 15.088], [3.933, 9.41, 18.476]]}, "structure_after_r2SCAN": {"cell_angstrom": [10.5, 10.5, 29.0], "elements": "Si Si O O O Si O Si Si O O Si O O Si O O O O O O Si O O Si Si Si Si O O O Si O O O O Si O Si O O O O O Si O O O Si O O Si O Si O O Si O O O Si O Si O O O O O Si O Si O O O O Hf O Hf O Hf O O Hf O Hf Hf O O Hf O O O Hf O Hf O Hf O O O Hf O Hf O Hf Hf O Hf O O O O O O O O O O O O Hf O O O O Hf Hf O O Hf O O O Hf Hf Hf O Hf O O Hf O O O O O O O O O Lu O O Lu O Zr O O O Zr Zr O Zr O Zr Zr O", "tags": "01101100010001111011011010111101100111011111110010010011101000001100010021211111222212222112121221111122111221211121212122121212122221222111221111111111111111111111111", "positions_angstrom": [[5.265, 9.789, 6.118], [7.546, 5.79, 9.134], [4.42, 3.631, 18.303], [4.364, 3.748, 6.523], [8.6, 5.237, 10.218], [2.704, 5.564, 14.046], [2.082, 4.79, 7.173], [4.171, 7.804, 8.131], [0.012, 1.104, 6.845], [0.755, 6.821, 18.168], [4.382, 6.175, 7.85], [0.307, 8.926, 5.853], [2.952, 1.602, 7.328], [1.296, 1.883, 12.876], [6.279, 7.129, 11.433], [6.66, 1.592, 12.909], [7.719, 5.056, 14.638], [5.263, 8.869, 7.495], [0.15, 3.736, 11.217], [6.219, 8.568, 12.169], [6.665, 4.502, 8.643], [2.789, 9.361, 10.31], [1.82, 2.925, 9.066], [0.81, 10.486, 5.956], [2.109, 1.848, 14.314], [8.231, 9.89, 6.09], [10.544, 7.842, 10.695], [7.247, 4.949, 13.119], [3.108, 4.784, 12.628], [1.027, 3.946, 18.338], [0.596, 0.721, 8.343], [7.683, 2.232, 11.864], [9.22, 1.648, 11.944], [3.448, 6.298, 5.482], [4.139, 8.991, 5.192], [7.876, 3.805, 12.234], [6.163, 8.64, 13.816], [7.113, 2.339, 10.331], [2.056, 1.378, 8.661], [1.317, 8.723, 10.26], [9.343, 8.208, 9.67], [7.393, 6.325, 12.308], [6.646, 6.962, 9.869], [7.551, 9.377, 14.34], [10.178, 4.895, 10.204], [4.818, 9.451, 14.256], [1.498, 8.148, 5.062], [10.365, 4.466, 8.65], [10.417, 2.679, 12.436], [6.758, 9.815, 5.431], [2.825, 8.132, 7.273], [6.036, 3.288, 9.573], [8.307, 6.558, 7.942], [2.994, 7.885, 5.665], [3.859, 8.314, 9.635], [2.813, 0.346, 9.642], [4.558, 4.842, 11.955], [8.932, 0.849, 6.482], [2.811, 0.384, 14.836], [9.318, 9.075, 5.164], [3.603, 5.219, 6.743], [0.397, 2.699, 6.734], [4.455, 2.186, 7.129], [5.073, 0.924, 6.292], [4.974, 3.897, 10.701], [0.462, 6.27, 10.561], [5.297, 2.321, 8.528], [10.45, 8.149, 7.272], [1.056, 3.74, 7.843], [3.166, 9.574, 11.858], [9.045, 8.014, 8.101], [8.076, 9.159, 7.523], [2.627, 5.157, 23.798], [9.64, 9.279, 20.226], [9.622, 5.156, 23.794], [9.601, 7.89, 18.693], [5.203, 6.319, 17.66], [4.537, 5.225, 19.652], [8.084, 1.369, 17.765], [7.844, 0.264, 19.736], [9.616, 2.347, 23.854], [2.621, -0.094, 23.804], [0.873, 1.198, 23.432], [0.877, -0.056, 21.848], [9.667, 2.875, 18.317], [9.629, 9.036, 22.334], [9.627, -0.092, 23.806], [0.873, 2.671, 22.046], [4.374, 6.446, 23.43], [6.105, 6.56, 20.02], [0.874, 9.459, 14.306], [6.124, 7.596, 23.857], [7.83, 5.316, 19.76], [6.12, -0.094, 23.79], [2.386, 8.118, 18.352], [7.882, -0.061, 21.848], [2.625, 3.784, 22.327], [9.648, 4.049, 20.081], [2.579, 1.313, 20.093], [1.008, 1.828, 15.508], [6.222, 2.635, 17.782], [6.024, 1.231, 19.4], [9.62, 3.782, 22.328], [7.86, 5.193, 21.848], [0.966, 5.396, 19.705], [4.305, 0.074, 19.699], [8.012, 9.333, 18.282], [6.117, 3.786, 22.331], [2.627, 2.348, 23.855], [6.17, 9.322, 20.174], [2.624, 7.598, 23.856], [1.349, 5.059, 14.693], [2.456, 9.263, 20.084], [2.69, 4.054, 20.214], [7.879, 7.917, 22.045], [9.552, 1.34, 19.924], [6.12, 5.154, 23.809], [0.85, 1.402, 18.046], [4.362, -0.063, 21.843], [9.591, 3.844, 16.631], [6.125, 9.028, 22.327], [6.117, 2.346, 23.855], [2.86, 6.472, 19.472], [4.375, 7.913, 22.037], [6.027, 1.114, 16.128], [4.369, 1.197, 23.424], [1.005, -0.064, 16.197], [4.371, 2.661, 22.03], [6.131, 4.049, 20.264], [7.874, 6.446, 23.432], [0.877, 7.917, 22.035], [0.879, 5.194, 21.843], [7.867, 2.666, 22.036], [0.764, 0.208, 19.765], [0.877, 6.45, 23.426], [2.626, 9.034, 22.329], [4.379, 5.19, 21.846], [6.241, 7.955, 18.528], [9.668, 6.99, 15.048], [3.877, 5.46, 15.17], [7.87, 1.2, 23.426], [9.629, 7.596, 23.858], [7.958, 6.768, 18.201], [7.716, 3.829, 18.372], [2.623, 7.139, 13.65], [3.79, 1.017, 17.877], [3.42, 2.744, 14.337], [2.526, 8.92, 16.454], [0.667, 9.368, 18.157], [6.042, 7.19, 14.494], [4.387, 10.061, 16.372], [5.632, 4.469, 13.213], [4.852, 6.385, 11.613], [5.46, 2.432, 14.407], [5.977, 3.695, 16.078], [2.798, 9.058, 13.671], [10.017, 8.165, 12.185], [9.565, 9.927, 15.936], [9.649, 6.526, 20.107], [5.679, 5.7, 15.782], [7.64, -0.216, 16.382], [9.902, 3.461, 13.729], [2.61, 2.657, 18.594], [6.206, 8.92, 16.654], [9.567, 8.594, 14.066], [9.886, 4.89, 15.061], [4.341, 8.952, 18.408]]}, "run_times": ["melt and quench of 2 cells with the learned potential PET-MAD, 64 runs (167 atoms): 2,313 to 8,141 s each on 4 vCPUs (AMD EPYC, Intel Xeon).", "r²SCAN relaxation, 128 runs (167 atoms): 123 to 738 s each on 16 vCPUs (AMD EPYC, Intel Xeon).", "HSE06 single point, 4 runs (167 atoms): 659 to 696 s each on 16 vCPUs (AMD EPYC)."]}